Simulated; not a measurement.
{"property": "XPS core-level shifts at a defect", "host": "crystalline InGaZnO₄, with Ga and Zn ordered in rows", "formula": "InGaZnO4", "space_group": "P2/m", "defect": "Al on a site of Zn next to N on a site of O", "symbol": "Al_Zn–N_O(0)", "charge": 0, "series": ["Core-level shifts of N in crystalline InGaZnO₄, with Ga and Zn ordered in rows", "Core-level shifts of Al in crystalline InGaZnO₄, with Ga and Zn ordered in rows", "Core-level shifts of the host's atoms around a guest on a site of Zn next to N on a site of O in crystalline InGaZnO₄, with Ga and Zn ordered in rows"], "method": "Every value is calculated by DFT, and not measured, in the plane-wave PAW program VASP 6.6.1. The cell has 168 sites, on a lattice from r²SCAN in our DFT code, with one mean-value k-point, a cutoff of 410 eV, a finer grid for the density than usual and the PAW files Al_GW, Ga_d_GW, In_d, N, O and Zn. The start is the lowest state of this charge in an earlier search of many sites, shapes and spins, in r²SCAN and HSE06. Its relaxation is in the meta-GGA r²SCAN, as a closed shell. That state's bonds, charges and core levels are used to choose at most three atoms, within 5.5 Å of the defect. On that structure, r²SCAN, the screened hybrid HSE06 and the GGA PBEsol give each one's binding energy as the difference of two total energies (ΔSCF), without and with a whole core hole. Its electron leaves the cell, the valence electrons relax, and the atoms and the other core electrons are held. The hole has no spin, and there is no spin–orbit coupling. Such an energy holds a constant of the PAW file, so only its shift is given, from a reference in the same supercell. Our own code aligns each cell with the perfect one by its far atoms' core levels, and takes out the potential of a charged defect's images, as Kumagai and Oba's point charges (Phys. Rev. B 89, 195205) in the crystal's calculated static permittivity. Bader charges are from critic2, with the smooth valence density summed in the whole density's basins, so they can differ from all-electron ones. The warm-ups start from neutral atoms' density, which in a charged cell draws a harmless warning from VASP's mixer (BRMIX).", "definitions": "A positive shift is to a higher binding energy. It's that between two peaks of one sample, with one Fermi level, in the limit of few defects. A defect that moves the Fermi level also moves all the peaks together, which isn't counted. A charged defect's own potential is counted, with no screening by free carriers or by a nearby defect of the other sign. The initial-state part is from the Kohn–Sham core level in the ground state, and the screening part is the rest, which is negative where the electrons screen the hole better than at the reference. The final state is the one that an SCF with a closed shell reached, and there are no satellites, widths or intensities. Few atoms lie beside a dilute defect, so a shift doesn't show that its peak could be seen. A small v is a vacancy.", "lab_check": "This method missed its lab check, whose mark was a mean miss of 25%. On 36 shifts of a host's atom with one or two known bonds changed, r²SCAN's mean miss was 0.63 eV, or 56% of the measured shifts' mean size (59% in HSE06 and 52% in PBEsol). Of the 34 that were measured at 0.3 eV or more, it gave 33 the right sign and 1 almost no shift, but it gave the smaller shift of Si–H in silicon the wrong sign. All are lines of O, C, Si, Ge or As, so no metal's line was checked, and none was measured at a lone defect in a bulk crystal. They are of the same bond at a surface, at an interface or in a film, where its strain, screening and charge differ. Our shift was too large in 13 of the 14 where our defect was charged (mostly O–H), and too small in 15 of the 22 where it was neutral. On 6 shifts between two forms of a guest, mostly in heavily doped or implanted samples, r²SCAN's mean miss was 2.55 eV (89%), with every sign right. Most of that miss is from two shifts in SiO₂ between forms of opposite charge, which it made about 2.5 times too large.", "known_error": "In our tests in r²SCAN, a cell about twice as large moved 35 shifts at 16 charged defects by a mean 0.02 eV (1.5% of their mean size) and at most 0.08, and 12 shifts at 6 neutral ones by a mean 0.04 eV (6%) and at most 0.15, at a deep defect in silicon. A cutoff of 600 eV with harder PAW files for the light elements moved 20 shifts by a mean 0.01 eV (0.7%). Like atoms' core levels in the perfect cells differ by up to 0.04 eV, and mostly by under 0.01, so a shift of under 0.1 eV means little. Searching 61 defects again, with three times the random moves, found a lower state at 7 of their 183 stable charges (4%).", "notes": ["In our tests on a few gas molecules, the frozen core of this PAW file for Al put two Al 2p shifts a mean 0.15 eV (12%) off all-electron ΔSCF's in PySCF."], "lines": [{"line": "N 1s", "atom": "N1", "which": "the defect's own N", "neighbours_in_r²SCAN": "2 Ga at 1.89 Å, 1 Zn at 1.95 Å and 1 Al at 1.99 Å", "Bader_charge_in_r²SCAN_e": -1.69, "against": "the line of N_O(-1) in the same crystal", "shift_eV": {"r²SCAN": 0.76, "HSE06": 0.8, "PBEsol": 0.7}, "agreement_between_methods": "The three methods agree on the sign. They span 0.10 eV, or 13% of their mean size.", "parts_in_r²SCAN_eV": {"initial_state": 0.6, "screening": 0.16}, "alignment_and_images_included_in_r²SCAN_eV": 0.31, "reference_sites_in_r²SCAN": [{"neighbours": "2 Ga at 1.87 Å and 2 Zn at 1.93 to 2.07 Å", "Bader_charge_e": -1.57}]}, {"line": "Al 2p", "atom": "Al2", "which": "the defect's own Al", "neighbours_in_r²SCAN": "4 O at 1.82 to 1.93 Å and 1 N at 1.99 Å", "Bader_charge_in_r²SCAN_e": 2.5, "against": "the line of Al_Ga(0) in the same crystal", "shift_eV": {"r²SCAN": -0.22, "HSE06": -0.24, "PBEsol": -0.2}, "agreement_between_methods": "The three methods agree on the sign. They span 0.04 eV, or 18% of their mean size.", "parts_in_r²SCAN_eV": {"initial_state": -0.14, "screening": -0.08}, "alignment_and_images_included_in_r²SCAN_eV": 0.03, "reference_sites_in_r²SCAN": [{"neighbours": "5 O at 1.80 to 2.08 Å", "Bader_charge_e": 2.5}]}, {"line": "Ga 2p", "atom": "Ga7", "which": "the Ga whose bonds the defect changes most, or one of several such, which is on or near a site of its own, 1.9 Å from the nearest part of the defect", "neighbours_in_r²SCAN": "1 N at 1.89 Å and 3 O at 1.89 to 1.90 Å", "Bader_charge_in_r²SCAN_e": 1.81, "against": "the line of Ga in the perfect crystal", "shift_eV": {"r²SCAN": -0.3, "HSE06": -0.33, "PBEsol": -0.26}, "agreement_between_methods": "The three methods agree on the sign. They span 0.07 eV, or 24% of their mean size.", "parts_in_r²SCAN_eV": {"initial_state": -0.16, "screening": -0.14}, "alignment_and_images_included_in_r²SCAN_eV": 0.03, "reference_sites_in_r²SCAN": [{"neighbours": "5 O at 1.88 to 2.15 Å", "Bader_charge_e": 1.93}]}], "structure_in_r²SCAN": {"shape": "One N lies on a 4-fold site of O, with 2 Ga at 1.89 Å, 1 Zn at 1.95 Å and 1 Al at 1.99 Å. One Al lies on a 5-fold site of Zn, with 4 O at 1.82 to 1.93 Å and 1 N at 1.99 Å. Those two atoms are 1.99 Å apart. The site of O that holds N is of kind 2 of 4, which has 2 Ga at 1.89 to 1.90 Å and 2 Zn at 1.99 to 2.34 Å in the perfect crystal.", "largest_force_eV_per_Å": 0.02, "triplet_above_the_closed_shell_at_this_structure_and_k_point_eV": 2.55, "nearest_and_most_shifted_atoms": {"columns": "atom, x, y and z (Å from the defect's middle), Bader charge (e), and initial-state shift (eV; Al 2p, Ga 2p, N 1s, O 1s and Zn 2p) from its own site in the perfect crystal, or for one of the defect's own atoms from its reference", "rows": ["N1 0.019 0.012 0.996 -1.69 +0.60", "Al2 -0.019 -0.011 -0.996 +2.50 -0.14", "O3 0.025 1.804 -1.019 -1.44 -0.30", "O4 1.576 -0.881 -1.014 -1.44 -0.30", "O5 -1.641 -0.948 -0.965 -1.43 -0.02", "Ga6 -0.017 1.808 1.569 +1.81 -0.16", "Ga7 1.559 -0.917 1.565 +1.81 -0.16", "O8 -0.083 -0.050 -2.926 -1.38 -0.11", "Zn9 -1.595 -0.922 1.579 +1.25 -0.04", "O10 1.618 -0.943 3.469 -1.31 +0.09", "O11 -0.009 1.876 3.471 -1.31 +0.09", "O12 1.522 2.794 1.098 -1.30 +0.10", "O13 3.184 -0.080 1.095 -1.30 +0.10", "O14 -1.639 -0.944 3.550 -1.28 -0.01", "O15 -1.570 2.844 1.209 -1.30 +0.08", "O16 1.685 -2.779 1.203 -1.30 +0.07", "Zn17 3.260 1.883 1.512 +1.33 +0.13", "O18 3.325 0.016 -2.956 -1.30 -0.10"]}, "references": {"Al_Ga(0)": "One Al lies on a 5-fold site of Ga, with 5 O at 1.80 to 2.08 Å.", "N_O(-1)": "One N lies on a 4-fold site of O, with 2 Ga at 1.87 Å and 2 Zn at 1.93 to 2.07 Å. The site of O that holds N is of kind 2 of 4, which has 2 Ga at 1.90 Å and 2 Zn at 1.99 to 2.34 Å in the perfect crystal."}, "primitive_cell_Å": ["6.6346 0.0248 0.0275", "-1.6479 2.8543 0.0000", "1.6985 0.9806 8.6074"], "supercell_matrix": [[-2, -3, 1], [0, 3, -1], [-1, -3, -1]], "nearest_image_Å": 13.2}, "run_times": ["r²SCAN relaxation in VASP, with core levels and a triplet's single point, 3 runs (168 atoms): 1,814 to 3,899 s each on 16 vCPUs (AMD EPYC, Intel Xeon).", "r²SCAN relaxation of the perfect cell in VASP, with core levels (168 atoms): 1,183 s on 16 vCPUs (AMD EPYC).", "r²SCAN single point in VASP, and its Bader charges in critic2, 4 runs (168 atoms): 683 to 1,279 s each on 16 vCPUs (AMD EPYC, Intel Xeon).", "r²SCAN single points without a core hole and with each, in VASP, from a semilocal warm-up, 5 runs (168 atoms): 829 to 2,897 s each on 16 vCPUs (AMD EPYC, Intel Xeon).", "HSE06 single point without a core hole, in VASP, from a semilocal warm-up, 4 runs (168 atoms): 3,777 to 4,202 s each on 16 vCPUs (AMD EPYC).", "HSE06 single point with a core hole, in VASP, from a semilocal warm-up, 10 runs (168 atoms): 2,747 to 4,472 s each on 16 vCPUs (AMD EPYC, Intel Xeon).", "PBEsol single points without a core hole and with each, in VASP, from a semilocal warm-up, 5 runs (168 atoms): 487 to 3,202 s each on 16 vCPUs (AMD EPYC).", "PBEsol single point without a core hole, in VASP, from a semilocal warm-up (168 atoms): 293 s on 16 vCPUs (AMD EPYC)."]}